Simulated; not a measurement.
{"formula": "Ca2MgTcO6", "space_group": "P2_1/c", "property": "plasma frequency and Fermi velocity", "method": {"name": "r²SCAN", "program": "The DFT code and BoltzTraP2 26.3.1", "known_error": "In our tests on 28 metals, its plasma frequencies missed the measured ones by 13% in the median and were mostly too high, most of all in the magnets Fe and FeSn, at 1.7 and 2.6 times the measured."}, "notes": ["BoltzTraP2 interpolated the bands from 660 irreducible k-points. The sums over the Fermi surface are at 300 K, without spin–orbit coupling. The plasma frequency is Drude's, unscreened. All electrons are taken to have one mean free path λ, which isn't calculated. Correlations that make electrons heavier are left out.", "These are the figures of the magnetic order that is given, and can change much with that order.", "The remaining notes are on the crystal's structure and ground state.", "Without a U, r²SCAN can turn an insulating oxide or halide with moments into a metal.", "r²SCAN can give a metal moments that are too large, or that the real one lacks, and can choose the wrong order."], "caution": "Some of these results are doubtful; see the notes after them.", "structure": {"cell": {"a": 5.366, "b": 5.513, "c": 9.353, "beta": 124.62}, "sites": [["Ca", "4e", 0.235, 0.0539, 0.746], ["Mg", "2a", 0, 0, 0], ["Tc", "2d", 0.5, 0, 0.5], ["O", "4e", 0.1657, 0.1953, 0.4568], ["O", "4e", 0.2688, 0.7178, 0.4552], ["O", "4e", 0.3425, 0.024, 0.2572]], "relaxed_in": "r²SCAN", "starting_structure": "a calculated one from the Alexandria database"}, "values": {"plasma_frequency_eV": 0.52, "rms_fermi_velocity_1e5_m_per_s": 0.93, "resistivity_times_mean_free_path_1e-16_ohm_m2": 183, "lowest_plasma_frequency_eV": 0.44, "highest_plasma_frequency_eV": 0.59, "resistivity_times_mean_free_path_along_best_axis_1e-16_ohm_m2": 150, "resistivity_times_mean_free_path_along_worst_axis_1e-16_ohm_m2": 234, "spin_polarisation_of_current_percent": 100}, "ground_state": {"method": "r²SCAN", "program": "dft", "energy_above_hull_meV_per_atom": 0, "magnetic_order": "ferromagnetic"}, "notes_on_the_results": {"notes": ["The plasma frequency is 0.59 eV along b, 0.52 at 9° from the normal to the ab plane and 0.44 at 9° from a, with a root mean square of 0.52.", "The resistivity times λ is 150 × 10⁻¹⁶ Ω m² along b, 184 at 16° from the normal to the ab plane and 234 at 16° from a, with a harmonic mean of 183.", "The mean plasma frequency is 0.52 eV for the majority spin and 0.00 eV for the minority spin, which add in squares. In these sums the two spins have 0.14 and 0.00 states per eV and atom. With one relaxation time, the current's spin polarisation is 100%, in favour of the majority spin.", "In this method it has few carriers, whose number rests on a slight overlap of the bands, so these figures are only rough."]}, "run_times": {"this_property": ["r²SCAN single point with band energies, 5 runs (20 atoms, 512 k-points, spin-polarised): from 27 s (bands at 102 k-points) to 2.2 min (bands at 320 k-points) on 16 vCPUs, summing to 7.2 min.", "BoltzTraP2, band interpolation and Boltzmann transport, 3 runs (20 atoms, 8 bands): from 3 s (102 irreducible k-points) to 4 s (660 irreducible k-points) on 4 vCPUs (AMD EPYC), summing to 11 s.", "Together these used 1.9 vCPU-hours."]}}